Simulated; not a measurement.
{"formula": "GaVO4", "space_group": "C2/m", "property": "dielectric response", "method": {"name": "r²SCAN perturbation theory, at 0 K", "program": "dft", "known_error": "In our tests against measurements, in r²SCAN, electronic permittivities over 5, in transition metals' compounds, were typically 16% too high (12 crystals), and static ones from 20 to 40 were 16% off (20, mostly measured at room temperature)."}, "notes": ["The indices and the reflectance, at normal incidence, hold well below the gap and above the vibrations, and the polarisability is by Clausius and Mossotti's relation. A single permittivity is a mean over directions, and the single index and the reflectance follow from the mean electronic permittivity. The principal indices are listed lowest first, and the birefringence is their spread.", "Tensors have x along a and y in the plane of a and b, and a Born tensor is that of the atom at its site's listed position, with a row for each direction of the field. An element's sites are numbered in the structure's order.", "The listed frequencies are harmonic, at Γ and transverse, with each degenerate set given once. Stability away from Γ wasn't calculated.", "The remaining notes are on the crystal's structure and ground state.", "In our tests on thirteen oxides of pentavalent V, the gap in r²SCAN was from 13% narrower than the measured one to 30% wider, and more often wider."], "caution": "Some of these results are doubtful; see the notes after them.", "structure": {"cell": {"a": 12.028, "b": 3.615, "c": 6.548, "beta": 107.58}, "sites": [["Ga", "4i", 0.1991, 0, 0.3076], ["V", "4i", 0.0996, 0, 0.7348], ["O", "4i", 0.0488, 0, 0.3491], ["O", "4i", 0.1366, 0, 0.9978], ["O", "4i", 0.2557, 0, 0.6515], ["O", "4i", 0.3712, 0, 0.3046]], "relaxed_in": "r²SCAN", "starting_structure": "a calculated one from the Alexandria database"}, "values": {"static_permittivity": 36.9, "electronic_permittivity": 5.09, "ionic_permittivity": 31.8, "refractive_index": 2.26, "principal_refractive_indices": [2.077, 2.241, 2.436], "birefringence": 0.359, "reflectance_below_the_gap": 0.149, "electronic_polarisability_Å3_per_formula_unit": 9.35, "static_permittivity_tensor": [[17.3, 0, 1.3], [0, 75.4, 0], [1.3, 0, 18.0]], "electronic_permittivity_tensor": [[4.79, 0, 0.33], [0, 5.93, 0], [0.33, 0, 4.55]], "born_charges_e": [{"site": "Ga", "mean": 3.86, "tensor": [[4.28, 0, -0.26], [0, 3.14, 0], [0.19, 0, 4.16]]}, {"site": "V", "mean": 5.57, "tensor": [[4.43, 0, 1.17], [0, 7.8, 0], [0.65, 0, 4.49]]}, {"site": "O1", "mean": -2.21, "tensor": [[-3.82, 0, -0.89], [0, -1.06, 0], [-0.85, 0, -1.75]]}, {"site": "O2", "mean": -1.92, "tensor": [[-0.73, 0, -0.41], [0, -1.08, 0], [-0.09, 0, -3.95]]}, {"site": "O3", "mean": -2.42, "tensor": [[-2.63, 0, 0.37], [0, -2.58, 0], [0.06, 0, -2.06]]}, {"site": "O4", "mean": -2.88, "tensor": [[-1.53, 0, 0.02], [0, -6.23, 0], [0.03, 0, -0.89]]}], "infrared_active_frequencies_cm-1": [128, 198, 205, 259, 259, 278, 329, 333, 405, 452, 488, 493, 743, 871, 963], "permittivity_that_each_adds": [16.5, 2.19, 3.33, 4.59, 0.61, 0.1, 0.5, 0.24, 0.51, 0.67, 1.91, 0.01, 0.01, 0.39, 0.22], "other_optical_frequencies_cm-1": [96, 140, 148, 160, 192, 260, 261, 275, 308, 354, 410, 446, 468, 481, 504, 798, 843, 960], "highest_polar_longitudinal_frequency_cm-1": 1058}, "ground_state": {"method": "r²SCAN", "program": "dft", "energy_above_hull_meV_per_atom": 24, "magnetic_order": "none"}, "notes_on_the_results": {"notes": ["The k-mesh may be coarse for the vibrations. It wasn't refined further, since a small error in their forces would change the static permittivity by under 4%.", "Of the 31.8 that the ions add to the mean permittivity, 16.5 comes from the vibration at 128 cm⁻¹ (kinetic energy 68% V and 25% Ga), 4.59 from that at 259 cm⁻¹ (73% O and 23% Ga) and 3.33 from that at 205 cm⁻¹ (57% Ga and 35% O). The polar vibrations' mean frequency, weighted by what each adds and taken over inverse squares, is 160 cm⁻¹.", "The lowest optical vibration's kinetic energy is 92% V, and the highest one's 86% O and 14% V.", "The structure's symmetry forbids piezoelectricity.", "The remaining notes are on the crystal's structure and ground state.", "The crystal lies 24 meV per atom above another structure of this formula, one built by analogy with a form of InVO₄, in space group Cmcm."]}, "run_times": {"this_property": ["r²SCAN DFPT Γ-point phonons, permittivity and Born charges with their ground state (12 atoms, 108 k-points, further k-points of its own for the field's response): 27 s on 16 vCPUs (AMD EPYC)."]}}